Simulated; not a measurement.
{"step": "SiCl3I* → SiCl3* + I*", "face": "ScSi(010)", "about": "Part of a network of reactions for the thermal atomic layer deposition of ScSi on itself. The slab was cut from the crystal at rev-vdW-DF2's lattice (a = 3.975, b = 9.870, c = 3.658 Å), and is 7.6 Å thick, with its lowest 50% of atoms held and Sc and Si outermost. In rev-vdW-DF2 it had the lowest surface energy of 26 endings of 9 low-index faces that aren't polar, each in its smallest cell, at chemical potentials midway between those of the film's equilibria with its two neighbouring solids. In rev-vdW-DF2's tests of this slab with Cl, CO and an adatom, a finer k-mesh than the energies' moved an energy of adsorption by up to 0.01 eV (0.6%), a wider cell (where the site was the same) by 0.007 eV (0.3%), and more held layers by 0.02 eV (1.1%), where the percentages are of those energies' mean size. Its low work function can bring the program's warning of density in the vacuum, but 7.5 Å more vacuum moved the energies of HN(CH₃)₂, CH₃ and Br by at most 0.001 eV (0.1% of their binding).", "method": "Plane-wave PAW DFT in our DFT code. rev-vdW-DF2 made the structures and vibrations, from starts that learned potentials proposed, and r²SCAN+rVV10, optB88-vdW and RPBE are single points on those structures. optB88-vdW is close kin to rev-vdW-DF2, so their agreement shows little, and RPBE has no dispersion, so it binds large fragments too weakly. A star marks what is adsorbed. Each fragment is alone in its cell on a clean face, where a film that grows is crowded and rough. Energies are electronic, with no zero-point energy unless they say so. The slab is Sc32Si32, with its lowest 32 atoms held, in a cell of 1.16 nm² by 27.5 Å, with a dipole correction. Its k-mesh is 2×2 shifted for structures and 3×3 for energies, which are extrapolated from a Gaussian smearing of 0.2 eV. Each energy had a search for lower electronic states. rev-vdW-DF2's also tested for a magnet, and the other methods have spin only where it found one. Wavenumbers are with the slab held still, so by the reduced mass the stretch of a bond to one of its atoms is too low, by up to about half where that atom is much the lighter. Reactants and products are each at their lowest found, and apart, from runs that aren't among those timed here. For a metal complex that any cycle doses, a whole silane, H2, O2, O3 and N2O, that is only among the forms in which it lands from the gas. Free molecules and solids were relaxed in rev-vdW-DF2 too, in cells and meshes of their own, and each method has one cutoff for them and the slab. Atoms count as bonded within 1.22 times the sum of their covalent radii plus 0.1 Å, and hollows of different stacking aren't told apart.", "search": "The learned potential PET-MAD began 18 scans and 40 guesses with the bonds half made, and refined the lowest, which it also tried at 24 other places. Another learned potential climbed from 32 copies of the lowest tops. DFT tried 1 of the lowest paths, and a lower one may exist. Moves between sites and conformers are taken to be faster than the step. One calculator jumped between all these structures, which is the likely cause of any warning on its trajectory's energy.", "known_errors": ["Against 15 barriers of small molecules on Ru, Rh, Ir and NiAl, derived from measurements (three are those of functionals that match molecular beams, one of them RPBE), the mean absolute error was 0.41 eV (46% of the mean size) in rev-vdW-DF2, 0.50 (55%) in r²SCAN+rVV10, 0.35 (39%) in optB88-vdW and 0.16 (18%) in RPBE. On average rev-vdW-DF2 put the 7 from the gas 0.56 eV (77%) too low, the 5 splittings on the surface 0.29 eV (31%) too low and the 3 recombinations 0.28 eV (22%) too high. In rev-vdW-DF2, 29 differences between them of over 0.2 eV (0.87 on average) were 58% off, and 86% had the right sign. So rev-vdW-DF2 missed our pass mark (0.2 eV and 25%, with differences under 50% off and 85% right in sign). RPBE met it. Trends between faces are barely tested. No measured case had a halogen, a precursor or a large ligand, or was on Mo or a silicide.", "A random 162 steps were searched again on PET-MAD alone, about three times as hard and from another seed. In rev-vdW-DF2 its top was over 0.1 eV lower (about 14% of a typical barrier) in 24, and that much higher in 11. Only 10 of the lower ones were converged saddles that lead to the products, and those were at most 0.5 eV lower.", "As a test of the program alone, VASP made r²SCAN+rVV10 single points on the same structures for 1099 steps of smaller fragments without spin. Its barriers differed from our DFT code's by a mean 0.004 eV (0.6% of their mean size), and by at most 0.03."], "outcome": "On the lowest proposed path DFT found no saddle, and its start relaxed straight to the products. The top is no stationary point: DFT relaxed it with its reacting coordinates held where PET-MAD's path was highest, and with springs on any other bond within the adsorbate that was about to part. Its distances from the slab were held too, as a first relaxation slid away from that point or was otherwise unsound.", "in_rev-vdW-DF2": {"apart": {"SiCl3*": "Si to 1 Sc; Cl to 1 Sc; Cl to 2 Sc", "I*": "I to 2 Sc"}, "along_the_path": {"top": {"eV_against_the_top_on_the_structures_mesh": 0.0, "parting_Si2–I5_Å": 2.47, "bonded": "Cl to 1 Sc"}, "after": {"eV_against_the_top_on_the_structures_mesh": -3.58, "parting_Si2–I5_Å": 3.71, "bonded": "Si to 1 Sc; Cl to 1 Sc; Cl to 2 Sc; I to 2 Sc"}}, "at_the_top": {"bonds_to_the_slab_Å": {"Cl3–Sc(s)": [2.82]}, "own_bonds_Å": {"Cl1–Si2": 2.07, "Si2–Cl3": 2.16, "Si2–Cl4": 2.07, "Si2–I5": 2.47}, "bader_charge_e": -0.39, "bader_charges_e": {"Cl1": -0.72, "Si2": 2.24, "Cl3": -0.79, "Cl4": -0.72, "I5": -0.41}, "work_function_eV": {"clean": 2.93, "with_it": 3.57}, "d_band_centre_of_the_bonded_atoms_when_clean_eV": 1.38, "largest_move_of_a_slab_atom_Å": 0.06, "wavenumbers_cm-1": "19i 18i 13i 16 17 40 88 96 126 135 147 214 410 497 537", "structure_Å": "Cl1 0.00 0.00 5.79; Si2 1.39 -0.98 4.61; Cl3 1.45 0.12 2.76; Cl4 3.28 -0.74 5.41; I5 0.85 -3.36 4.20; Sc(s) 1.32 -0.70 0.06"}}, "notes": ["SiCl3I* has no energy, as it relaxed to SiCl* + 2 Cl* + I*."], "doubts": ["Some of these results are doubtful; see the notes after them."], "notes_on_the_results": {"doubts": ["On PET-MAD the molecule broke as it landed in 106 of 112 tries, so it probably also has a faster way to split than this one."]}, "run_times": ["a search for a fragment's poses with the learned potential PET-MAD (69 atoms): 892 s on 16 vCPUs (Intel Xeon).", "a search for a step's saddles with the learned potential PET-MAD (69 atoms): 1,385 s on 16 vCPUs (AMD EPYC).", "rev-vdW-DF2 search for a saddle and its ends in our DFT code, with the learned potential PET-MAD choosing the steps (69 atoms): 2,388 s on 16 vCPUs (Intel Xeon).", "rev-vdW-DF2 relaxation of a slab in our DFT code (64 atoms): 66 s on 16 vCPUs (Intel Xeon).", "rev-vdW-DF2 single point on a slab in our DFT code, with a search for lower electronic states, 3 runs (64 to 69 atoms): 44 to 480 s each on 16 vCPUs (Intel Xeon).", "r²SCAN+rVV10 single point on a slab in our DFT code, with a search for lower electronic states, 2 runs (64 to 69 atoms): 307 to 309 s each on 16 vCPUs (Intel Xeon).", "optB88-vdW single point on a slab in our DFT code, with a search for lower electronic states, 2 runs (64 to 69 atoms): 57 to 129 s each on 16 vCPUs (Intel Xeon).", "RPBE single point on a slab in our DFT code, with a search for lower electronic states, 2 runs (64 to 69 atoms): 38 to 54 s each on 16 vCPUs (AMD EPYC, Intel Xeon).", "searches for saddles and their ends with a learned potential, and not DFT (69 atoms): 65 s on one shared H100.", "rev-vdW-DF2 relaxation of a held top in our DFT code, with the learned potential PET-MAD choosing the steps (69 atoms): 100 s on 16 vCPUs (Intel Xeon).", "rev-vdW-DF2 force constants of an adsorbate by finite differences in our DFT code (69 atoms): 1,029 s on 16 vCPUs (Intel Xeon)."]}